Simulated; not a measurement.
{"title": "HF breaking the last Si–O back bond of (*O)SiF₃, with iPrOH as the proton's relay, on α-cristobalite SiO₂(101) with 4.9 single silanols per nm² (after 2 HF)", "sort": "cleavage of the last back bond", "process": "chemical etching, by neutral molecules or atoms in a vacuum, with no ions, light or solvent", "equation": "(*O)SiF₃ + HF(g) + iPrOH(g) → *OH + CH₃(CH(CH₃)(OH))(g) + SiF₄(g)", "notation": "A star marks an atom that is bound to the rest of the solid, a dot a dangling bond, and (g) one molecule or atom in the gas.", "surface": "α-cristobalite SiO₂(101) with 4.9 single silanols per nm². On the reacting Si atom, F took the place of OH. The surface had already been through (*O)₃SiF + HF(g) → (*O)₂SiF₂ + *OH. Then came (*O)₂SiF₂ + HF(g) → (*O)SiF₃ + *OH. Each earlier step gave the lowest such product that a search found, whatever its barrier.", "molecules": ["HF, hydrogen fluoride", "iPrOH, isopropanol"], "series": [{"series": "A molecule breaks one of a surface atom's bonds (the etchant: HF; the surface: α-cristobalite SiO₂(101) with 4.9 single silanols per nm²; the site: 1; the bond: to *O (a back bond); the atom's end groups: F₃; the atom's bonds to the solid: 1; the earlier steps: 2 × HF)", "what_changes": "the proton's relay", "here": "iPrOH"}, {"series": "A molecule breaks one of a surface atom's bonds (the etchant: HF; the proton's relay: iPrOH; the atom's end groups: F₃; the atom's bonds to the solid: 1; the earlier steps: 2 × HF; the kind of bond: one to the solid)", "what_changes": "the surface and its site", "here": "α-cristobalite SiO₂(101) with 4.9 single silanols per nm²; site 1; (*O)SiF₃; bond to *O (a back bond)"}, {"series": "A molecule breaks one of a surface atom's bonds (the etchant: HF; the proton's relay: iPrOH; the surface: α-cristobalite SiO₂(101) with 4.9 single silanols per nm²; the site: 1; the atom's end groups at first: F; the kind of bond: one to the solid; the earlier steps' gas: HF)", "what_changes": "the number of earlier steps on that atom", "here": "2, (*O)SiF₃, bond to *O (a back bond)"}], "method": {"slab": "The slab was cut from the bulk crystal, with two sheets of tetrahedra. Its lowest layers are held at the bulk's places, and their cut bonds are capped with H. Its top was annealed with the learned potential PET-MAD-S 1.6, and r²SCAN+rVV10 then chose among several forms. For this record DFT relaxed all but the 40 held atoms of the slab's 115 (Si₃₂H₁₇O₆₃F₃), in a periodic cell of 12.86 by 12.86 Å at 99° (1.63 nm²) that is 27.5 Å high. The cell's sides and the held atoms' places were set beforehand, with our DFT code, another plane-wave PAW code.", "dft": "Plane-wave PAW DFT in VASP 6.6.1, with a cutoff of 500 eV, the Γ point alone, Gaussian smearing of 0.01 eV and a dipole correction. Each gas is one molecule in a box, at the same cutoff. The PAW datasets are VASP's C_GW_new, F_GW_new, H_GW, O_GW_new and Si, whose projectors are applied in real space on slabs. Structures were converged on r²SCAN+rVV10's own forces, to 0.03 eV/Å unless a doubt says otherwise, by our optimiser, in which a learned potential only chooses the next point. Each energy is then a single point from a fresh start, with its total moment held at a whole number. Where a closed shell on a slab had orbitals that polarise easily, or a narrow gap, a start with opposed moments was tried too, and a triplet if that won, if the gap was narrow or, in r²SCAN+rVV10, if one atom had filled and empty levels close together. A molecule with a small gap was tried at other total moments. Other methods began from r²SCAN+rVV10's moments, and on a slab kept an open shell's total. The lowest state is given, and that search can miss a lower one. The values in HSE06-D3(BJ), rev-vdW-DF2 and RPBE are such single points on r²SCAN+rVV10's structures, and not those methods' own minima or saddles. RPBE has no dispersion term, so can put a state that dispersion binds, as it does a large adsorbed molecule, far too high. Short launches in RPBE start each run, seed its spins, and print the charges of r²SCAN+rVV10's orbitals, which they then hold still. Their energies and forces, of which VASP can warn, aren't used. HSE06's exact exchange is on VASP's coarser grid (PRECFOCK = Fast), which by an estimate puts about 1% of such cases off by 0.02 to 0.05 eV, or over 10% of a small value.", "search": "Paths were searched with the potential PET-MAD (PET-MAD-S 1.6, learned from r²SCAN without spin), with D3(BJ) added. From 1 choice of reacting atoms it relaxed 179 poses with the bonds half made, tried to climb from 33 of them to saddles, and drove the bonds from 16 other starts, and found 32 paths, repeats included. 8 of the lowest paths were then tried in DFT. The record gives one that runs downhill from the gas if there is one, and otherwise the lowest, preferring those without side reactions. Each saddle has a negative curvature in DFT, and was followed down on both sides. A lower path, or another reaction altogether, may exist. Any barrier between the gas and the path's start wasn't searched for in DFT. Beside those counts, a second search from 40 new starts, with another learned potential, offered DFT two further paths. The path that is given came from it. The lowest product was also sought by a second search, from new starts. Adsorbed forms were then sought again, by 234 relaxations on PET-MAD, this time also keeping those in which a proton passes to a base. DFT relaxed 1 of the new forms, which gave the adsorbed complex.", "zero_point_terms": "They are harmonic, from the vibrations of 20 atoms at and around the reacting bonds, with all the others held. DFT's are from central differences of 0.03 Å, which soften the turning of an X–H, so that a free H₂'s or HF's reads up to about 200i cm⁻¹. "}, "known_errors": ["Where 17 saddles from the same search were set against experiments, mostly for small molecules on silicon and metals, r²SCAN+rVV10's energy from the gas was off by 0.38 eV on average (70% of their mean size), and too low in 16. Against seven measured activation energies of eliminations from silanes, halodisilanes and germanes in the gas, r²SCAN+rVV10 with zero-point terms was off by 0.18 eV on average (8%), and missed our mark on the changes between like reactions (0.28 eV off, or about 100% of their mean size). On those molecules ωB97M-V (7%) and CCSD(T) (5%) met our marks. The highest step of one atom's removal didn't predict the measured activation energies of eight whole etches of Si and SiO₂, and missed our mark. Three of those, all by halogens or their atoms, had a stage for which no path to a stable product was found, and the other five were off by 0.8 eV on average (about 80%). These checks, and any counts of repeated searches, are from calculations in our DFT code, another code. The quickest 26 of 28 steps that were searched afresh in both codes had the same sort of outcome, though in one a search found only a part of the path. Their r²SCAN+rVV10 barriers and other energies differed by a mean 0.018 eV (under 2%), and by at most 0.05 eV but for two reaction energies (0.13 and 0.28 eV), whose searches probably found different products. The other 2 weren't compared.", "In a random 44 steps with a whole barrier, a harder search from another seed moved that by a mean 0.04 eV (3%), and lowered no highest saddle by over 0.05 eV, but in two it found only a barrier 0.3 or 0.5 eV (5 or 48%) higher. Of eight with a partial or stray path, it lowered one by 1.05 eV (75% of those barriers' mean). Of 11 with no barrier, it gave a saddle in one. ", "Energies are electronic ones, extrapolated to no smearing, with no zero-point, thermal or entropy terms and no spin–orbit coupling. They hold for this slab and coverage, and the slab's size wasn't varied for this case.", "A lower adsorbed form may still lie nearby. ", "A surface that earlier steps prepared may not be in its lowest form. "], "doubts": ["Some of these results are doubtful; see the notes after them."], "reacting_bonds": {"mechanism_searched": "The reacting Si atom gains F, and the O atom from which it parts gains H. The proton goes by way of iPrOH, which takes it and gives up one of its own.", "site_and_mechanism": "by a relay", "bonds_to_form": ["Si81–F116", "O121–H117", "O85–H129"], "bonds_to_break": ["F116–H117", "O121–H129", "Si81–O85"]}, "outcome": "4 saddles were found on the path. The step's largest rise is from the adsorbed complex to the products apart.", "values": [{"quantity": "barrier", "definition": "The energy of saddle 2 less that of the adsorbed complex. It's the path's largest rise from a minimum to a later saddle. The path itself starts 0.20 eV above the latter, and no barrier between those two was calculated. Each method takes its own largest such value, among the sound states that it calculated, so in RPBE it's from the adsorbed complex to saddle 3.", "eV": {"r²SCAN+rVV10": 0.76, "HSE06-D3(BJ)": 0.92, "rev-vdW-DF2": 0.91, "RPBE": 1.56}, "agreement": "The slab's 3 methods with dispersion span 0.16 eV, or 21% of r²SCAN+rVV10's value.", "zero_point_term_to_add_eV": {"r²SCAN+rVV10": 0.04}}, {"quantity": "saddle's energy from the gas", "definition": "The energy of saddle 2 less that of the reactants apart. It's negative where the saddle lies below the gas's level. Each method takes its own largest such value, among the sound states that it calculated, so in RPBE it's from the reactants apart to saddle 3.", "eV": {"r²SCAN+rVV10": -0.95, "HSE06-D3(BJ)": -0.67, "rev-vdW-DF2": -0.72, "RPBE": 0.93}, "agreement": "The slab's 3 methods with dispersion agree on the sign, and span 0.28 eV, or 29% of r²SCAN+rVV10's value. RPBE, without dispersion, has the opposite sign to r²SCAN+rVV10.", "zero_point_term_to_add_eV": {"r²SCAN+rVV10": 0.16}}, {"quantity": "reverse barrier", "definition": "The energy of saddle 2 less that of the path's end. It's the largest such rise on the way back from the path's end. Each method takes its own largest such value, among the sound states that it calculated, so in RPBE it's from the path's end to saddle 3.", "eV": {"r²SCAN+rVV10": 0.52, "HSE06-D3(BJ)": 0.6, "rev-vdW-DF2": 0.62, "RPBE": 1.39}, "agreement": "The slab's 3 methods with dispersion span 0.10 eV, or 19% of r²SCAN+rVV10's value.", "zero_point_term_to_add_eV": {"r²SCAN+rVV10": 0.0}}, {"quantity": "largest rise", "definition": "Each method's own largest rise from one state to a later one, between the reactants and the products, among the states that it calculated. In r²SCAN+rVV10 it's from the adsorbed complex to the products apart.", "eV": {"r²SCAN+rVV10": 1.62, "HSE06-D3(BJ)": 1.57, "rev-vdW-DF2": 1.51, "RPBE": 1.56}, "agreement": "The slab's 3 methods with dispersion span 0.11 eV, or 7% of r²SCAN+rVV10's value.", "zero_point_term_to_add_eV": {"r²SCAN+rVV10": -0.05}}, {"quantity": "adsorption energy", "definition": "The energy of the adsorbed complex less that of the reactants apart. It's negative where the gas binds, before it reacts. Only places near the reacting sites were searched.", "eV": {"r²SCAN+rVV10": -1.71, "HSE06-D3(BJ)": -1.59, "rev-vdW-DF2": -1.63, "RPBE": -0.63}, "agreement": "The slab's 3 methods with dispersion agree on the sign, and span 0.12 eV, or 7% of r²SCAN+rVV10's value. RPBE, without dispersion, has the same sign as r²SCAN+rVV10.", "zero_point_term_to_add_eV": {"r²SCAN+rVV10": 0.12}}, {"quantity": "reaction energy", "definition": "The energy of the products apart less that of the reactants apart. It's negative where the step releases energy. The surface after was relaxed from this path's end, and may not be in its lowest form.", "eV": {"r²SCAN+rVV10": -0.1, "HSE06-D3(BJ)": -0.01, "rev-vdW-DF2": -0.12, "RPBE": -0.46}, "agreement": "The slab's 3 methods with dispersion agree on the sign, and span 0.11 eV. RPBE, without dispersion, has the same sign as r²SCAN+rVV10.", "zero_point_term_to_add_eV": {"r²SCAN+rVV10": 0.07}}, {"quantity": "reaction energy to the lowest product found", "definition": "The same equation's energy, to the lowest product of a separate search over sites and conformers, which a learned potential proposed and DFT relaxed. No path to that product was calculated. This case's series take this value. Its route or site: by a relay. In it O85 is bonded to H129 and Si61; H129 is bonded to O85.", "eV": {"r²SCAN+rVV10": -0.18, "HSE06-D3(BJ)": -0.1, "rev-vdW-DF2": -0.2, "RPBE": -0.53}, "agreement": "The slab's 3 methods with dispersion agree on the sign, and span 0.10 eV, or 56% of r²SCAN+rVV10's value. RPBE, without dispersion, has the same sign as r²SCAN+rVV10."}, {"quantity": "reaction energy before anything leaves", "definition": "The energy of the path's end less that of the reactants apart.", "eV": {"r²SCAN+rVV10": -1.47, "HSE06-D3(BJ)": -1.27, "rev-vdW-DF2": -1.34, "RPBE": -0.46}, "agreement": "The slab's 3 methods with dispersion agree on the sign, and span 0.20 eV, or 14% of r²SCAN+rVV10's value. RPBE, without dispersion, has the same sign as r²SCAN+rVV10.", "zero_point_term_to_add_eV": {"r²SCAN+rVV10": 0.16}}, {"quantity": "desorption energy of what leaves", "definition": "The energy of the products apart less that of the path's end. It includes the surface's relaxation afterwards, and no barrier to it was searched for.", "eV": {"r²SCAN+rVV10": 1.38, "HSE06-D3(BJ)": 1.25, "rev-vdW-DF2": 1.22, "RPBE": 0.0}, "agreement": "The slab's 3 methods with dispersion agree on the sign, and span 0.16 eV, or 12% of r²SCAN+rVV10's value.", "zero_point_term_to_add_eV": {"r²SCAN+rVV10": -0.09}}], "rate_constants": {"about": "log₁₀ of rates in s⁻¹ over one saddle at one site, by harmonic transition-state theory. Each takes its method's energies, and r²SCAN+rVV10's quantum vibrations of the atoms that the zero-point terms cover, with those under 50 cm⁻¹ raised to that. The spread is that of the methods with dispersion. It isn't the whole error, since tunnelling, other paths, anharmonic motion and the other atoms' entropy are left out. None is given where a barrier is too low for the theory, or from a molecule that the method binds by under 3kT. They haven't been checked against measurements, and aren't rates of growth or etching.", "tables": [{"of": "From the adsorbed complex over saddle 2. The molecule can desorb instead, so this doesn't rank gases by how readily they react. The products lie above this saddle, so the whole step can be far slower. In RPBE another of the path's rises is larger, so there the step can be slower than this.", "rates": [{"celsius": 25, "log10_per_second": {"r²SCAN+rVV10": -2.2, "HSE06-D3(BJ)": -4.9, "rev-vdW-DF2": -4.7, "RPBE": -12.1}, "spread_in_decades": 2.7}, {"celsius": 250, "log10_per_second": {"r²SCAN+rVV10": 3.6, "HSE06-D3(BJ)": 2.0, "rev-vdW-DF2": 2.1, "RPBE": -2.1}, "spread_in_decades": 1.6}, {"celsius": 600, "log10_per_second": {"r²SCAN+rVV10": 6.6, "HSE06-D3(BJ)": 5.7, "rev-vdW-DF2": 5.8, "RPBE": 3.3}, "spread_in_decades": 0.9}]}, {"of": "Backwards from the path's end over saddle 2. The molecule can desorb instead, so this doesn't rank gases by how readily they react.", "rates": [{"celsius": 25, "log10_per_second": {"r²SCAN+rVV10": 2.0, "HSE06-D3(BJ)": 0.7, "rev-vdW-DF2": 0.4, "RPBE": null}, "spread_in_decades": 1.6}, {"celsius": 250, "log10_per_second": {"r²SCAN+rVV10": 5.6, "HSE06-D3(BJ)": 4.9, "rev-vdW-DF2": 4.7, "RPBE": null}, "spread_in_decades": 0.9}, {"celsius": 600, "log10_per_second": {"r²SCAN+rVV10": 7.6, "HSE06-D3(BJ)": 7.1, "rev-vdW-DF2": 7.0, "RPBE": null}, "spread_in_decades": 0.6}]}]}, "notes": ["Where two minima follow each other on the path, the saddle between them wasn't located. They can differ in conformation or in bonding.", "The first search's path had its top at -0.95 eV from the reactants apart in r²SCAN+rVV10, and a saddle at which none of the step's bonds was clearly changing. So the search was repeated from another seed. That gave a path whose saddles and end reach -0.83 eV, and whose reaction energy, with any further reactions, is -0.10 eV. It was less sound or not clearly better, so this record gives the first. The first's reaction energy is -0.10 eV."], "states": {"about": "All of these are r²SCAN+rVV10's, unless a key names another method. An atom's number is its place in the cell, and a bonded neighbour is any atom within about 1.3 times the sum of the covalent radii, which at a saddle can be a mere contact. Energies count from the surface before the step, with any arriving gas far away. An imaginary wavenumber is from DFT's curvature along a direction that the optimiser's model gave, so its size is roughly a lower limit. Stiff vibrations are the harmonic ones above 1300 cm⁻¹, of the atoms around the reacting bonds alone. A slab's gap and edges are those of the whole thin slab at its k-points, surface states and underside included, so they aren't the material's own. Where a molecule has no bound empty level, its LUMO is a state of its box. The dipole is the whole cell's, and is positive where its positive end is on top. Bader's charges are from VASP's smooth valence density, in basins that critic2 found, and in tests lay up to 0.23 e from those of our DFT code (about 6% of Si's, and 10% of H's). ", "in_order": [{"state": "the surface before the step", "is": "a minimum", "lengths_Å": {"Si81–O85": 1.59}, "bonded_neighbours_Å": {"Si81": "F111 1.57, F114 1.57, F112 1.57, O85 1.59", "O85": "Si81 1.59, Si61 1.62"}, "bader_charges_e": {"Si81": 3.28, "O85": -1.62}, "gap_eV": {"r²SCAN+rVV10": 6.64, "HSE06-D3(BJ)": 7.73}, "band_edges_from_the_vacuum_eV": {"r²SCAN+rVV10": {"highest_filled": -8.25, "lowest_empty": -1.62}, "HSE06-D3(BJ)": {"highest_filled": -9.21, "lowest_empty": -1.47}}, "dipole_e_Å": -0.17, "angles_deg": {"Si81–O85–Si61": 147}}, {"state": "the first arriving gas", "is": "a molecule of HF", "lengths_Å": {"F116–H117": 0.92}, "stiff_vibrations_per_cm": [4055], "bonded_neighbours_Å": {"F116": "H117 0.92", "H117": "F116 0.92"}, "bader_charges_e": {"F116": -0.77, "H117": 0.77}, "homo_lumo_gap_eV": {"r²SCAN+rVV10": 9.72, "HSE06-D3(BJ)": 10.73}}, {"state": "the second arriving gas", "is": "a molecule of C₃H₈O", "lengths_Å": {"O121–H129": 0.96}, "bonded_neighbours_Å": {"O121": "H129 0.96, C119 1.43", "H129": "O121 0.96"}, "bader_charges_e": {"O121": -1.18, "H129": 0.61}, "homo_lumo_gap_eV": {"r²SCAN+rVV10": 6.25, "HSE06-D3(BJ)": 6.87}}, {"state": "the adsorbed complex", "is": "a minimum off the path, the lowest that was found with the gas whole, which may lie at another site", "energy_eV": -1.71, "lengths_Å": {"O121–H117": 1.26, "F116–H117": 1.09, "O121–H129": 0.99, "F116–H104": 1.6, "H129–O98": 1.66}, "bonded_neighbours_Å": {"O98": "H102 0.97, Si74 1.64", "H104": "O100 0.99", "F116": "H117 1.09", "H117": "F116 1.09", "O121": "H129 0.99, C119 1.46", "H129": "O121 0.99"}, "bader_charges_e": {"O98": -1.5, "H104": 0.71, "F116": -0.8, "H117": 0.72, "O121": -1.23, "H129": 0.69, "sum over the atoms from the gas": 0.02}, "gap_eV": {"r²SCAN+rVV10": 6.41, "HSE06-D3(BJ)": 7.45}, "dipole_e_Å": -0.07}, {"state": "the path's start", "is": "a minimum", "energy_eV": -1.51, "lengths_Å": {"Si81–F116": 4.02, "O121–H117": 1.37, "O85–H129": 3.07, "F116–H117": 1.03, "O121–H129": 0.98, "Si81–O85": 1.6}, "bonded_neighbours_Å": {"Si81": "F114 1.56, F112 1.57, F111 1.58, O85 1.60", "O85": "Si81 1.60, Si61 1.64", "F116": "H117 1.03", "H117": "F116 1.03", "O121": "H129 0.98, C119 1.48", "H129": "O121 0.98"}, "bader_charges_e": {"Si81": 3.28, "O85": -1.61, "F116": -0.81, "H117": 0.74, "O121": -1.21, "H129": 0.67, "sum over the atoms from the gas": 0.02}, "gap_eV": {"r²SCAN+rVV10": 6.5, "HSE06-D3(BJ)": 7.55}, "dipole_e_Å": 0.02}, {"state": "saddle 1", "is": "a saddle", "energy_eV": -1.07, "lengths_Å": {"Si81–F116": 2.89, "O121–H117": 1.5, "O85–H129": 4.02, "F116–H117": 0.98, "O121–H129": 0.97, "Si81–O85": 1.6}, "angles_deg": {"H117–F116–Si81": 93, "O85–Si81–F116": 83, "F116–H117–O121": 176, "H129–O121–H117": 112, "O121–H129–O85": 71, "Si81–O85–H129": 92}, "bonded_neighbours_Å": {"Si81": "F114 1.56, F112 1.57, F111 1.59, O85 1.60", "O85": "Si81 1.60, Si61 1.63", "F116": "H117 0.98", "H117": "F116 0.98", "O121": "H129 0.97, C119 1.45", "H129": "O121 0.97"}, "bader_charges_e": {"Si81": 3.28, "O85": -1.61, "F116": -0.83, "H117": 0.77, "O121": -1.19, "H129": 0.64}, "gap_eV": {"r²SCAN+rVV10": 5.82, "HSE06-D3(BJ)": 6.89}, "dipole_e_Å": -0.08}, {"state": "intermediate 1", "is": "a minimum", "energy_eV": -1.24, "lengths_Å": {"Si81–F116": 1.78, "O121–H117": 1.07, "O85–H129": 4.0, "F116–H117": 1.33, "O121–H129": 1.0, "Si81–O85": 1.65}}, {"state": "intermediate 2", "is": "a minimum", "energy_eV": -1.07, "lengths_Å": {"Si81–F116": 1.78, "O121–H117": 1.07, "O85–H129": 2.88, "F116–H117": 1.33, "O121–H129": 0.98, "Si81–O85": 1.66}}, {"state": "saddle 2", "is": "a saddle", "energy_eV": -0.95, "lengths_Å": {"Si81–F116": 1.73, "O121–H117": 1.04, "O85–H129": 2.55, "F116–H117": 1.43, "O121–H129": 0.98, "Si81–O85": 1.7}, "angles_deg": {"H117–F116–Si81": 105, "O85–Si81–F116": 86, "F116–H117–O121": 176, "H129–O121–H117": 110, "O121–H129–O85": 103, "Si81–O85–H129": 103}, "bonded_neighbours_Å": {"Si81": "F112 1.62, F111 1.63, F114 1.65, F116 1.73, O85 1.70", "O85": "Si61 1.59, Si81 1.70", "F116": "Si81 1.73", "H117": "O121 1.04", "O121": "H129 0.98, H117 1.04, C119 1.51", "H129": "O121 0.98"}, "bader_charges_e": {"Si81": 3.3, "O85": -1.61, "F116": -0.83, "H117": 0.73, "O121": -1.24, "H129": 0.7}, "gap_eV": {"r²SCAN+rVV10": 6.55, "HSE06-D3(BJ)": 7.67}, "dipole_e_Å": 0.13}, {"state": "intermediate 3", "is": "a minimum", "energy_eV": -1.1, "lengths_Å": {"Si81–F116": 1.74, "O121–H117": 1.04, "O85–H129": 2.53, "F116–H117": 1.42, "O121–H129": 0.99, "Si81–O85": 1.75}, "other_bonds_since_the_reactants": "O78–Si81 formed"}, {"state": "intermediate 4", "is": "a minimum", "energy_eV": -1.15, "lengths_Å": {"Si81–F116": 1.74, "O121–H117": 1.04, "O85–H129": 2.56, "F116–H117": 1.41, "O121–H129": 0.99, "Si81–O85": 1.75}, "other_bonds_since_the_reactants": "O78–Si81 formed"}, {"state": "saddle 3", "is": "a saddle", "energy_eV": -1.04, "lengths_Å": {"Si81–F116": 1.71, "O121–H117": 1.01, "O85–H129": 1.72, "F116–H117": 1.58, "O121–H129": 1.01, "Si81–O85": 1.82}, "angles_deg": {"H117–F116–Si81": 108, "O85–Si81–F116": 87, "F116–H117–O121": 144, "H129–O121–H117": 99, "O121–H129–O85": 145, "Si81–O85–H129": 102}, "bonded_neighbours_Å": {"Si81": "F111 1.63, F112 1.63, F114 1.70, F116 1.71, O85 1.82, O78 1.90", "O85": "Si61 1.60, Si81 1.82", "F116": "Si81 1.71", "H117": "O121 1.01", "O121": "H129 1.01, H117 1.01, C119 1.50", "H129": "O121 1.01"}, "bader_charges_e": {"Si81": 3.32, "O85": -1.59, "F116": -0.84, "H117": 0.73, "O121": -1.25, "H129": 0.7}, "gap_eV": {"r²SCAN+rVV10": 6.46, "HSE06-D3(BJ)": 7.61}, "dipole_e_Å": -0.03, "other_bonds_since_the_reactants": "O78–Si81 formed"}, {"state": "intermediate 5", "is": "a minimum", "energy_eV": -1.17, "lengths_Å": {"Si81–F116": 1.64, "O121–H117": 0.97, "O85–H129": 1.04, "F116–H117": 2.23, "O121–H129": 1.51, "Si81–O85": 2.22}, "other_bonds_since_the_reactants": "O78–Si81 formed"}, {"state": "saddle 4", "is": "a saddle", "energy_eV": -1.0, "lengths_Å": {"Si81–F116": 1.58, "O121–H117": 0.97, "O85–H129": 1.0, "F116–H117": 2.37, "O121–H129": 1.66, "Si81–O85": 2.78}, "angles_deg": {"H117–F116–Si81": 113, "O85–Si81–F116": 68, "F116–H117–O121": 114, "H129–O121–H117": 105, "O121–H129–O85": 173, "Si81–O85–H129": 92}, "bonded_neighbours_Å": {"Si81": "F111 1.56, F116 1.58, F112 1.58, F114 1.60", "O85": "H129 1.00, Si61 1.61", "F116": "Si81 1.58", "H117": "O121 0.97", "O121": "H117 0.97, C119 1.45", "H129": "O85 1.00"}, "bader_charges_e": {"Si81": 3.29, "O85": -1.5, "F116": -0.83, "H117": 0.63, "O121": -1.18, "H129": 0.69}, "gap_eV": {"r²SCAN+rVV10": 5.9, "HSE06-D3(BJ)": 6.94}, "dipole_e_Å": 0.03}, {"state": "the path's end", "is": "a minimum", "energy_eV": -1.47, "lengths_Å": {"Si81–F116": 1.57, "O121–H117": 0.97, "O85–H129": 1.0, "F116–H117": 2.78, "O121–H129": 1.61, "Si81–O85": 3.7}, "bonded_neighbours_Å": {"Si81": "F111 1.56, F112 1.56, F116 1.57, F114 1.57", "O85": "H129 1.00, Si61 1.63", "F116": "Si81 1.57", "H117": "O121 0.97", "O121": "H117 0.97, C119 1.46", "H129": "O85 1.00"}, "bader_charges_e": {"Si81": 3.29, "O85": -1.5, "F116": -0.83, "H117": 0.65, "O121": -1.19, "H129": 0.69}, "gap_eV": {"r²SCAN+rVV10": 6.33, "HSE06-D3(BJ)": 7.31}, "dipole_e_Å": 0.24}, {"state": "the surface after the step", "is": "a minimum", "lengths_Å": {"O85–H129": 0.96}, "stiff_vibrations_per_cm": [3825], "bonded_neighbours_Å": {"O85": "H129 0.96, Si61 1.65", "H129": "O85 0.96"}, "bader_charges_e": {"O85": -1.46, "H129": 0.68}, "gap_eV": {"r²SCAN+rVV10": 6.47, "HSE06-D3(BJ)": 7.48}, "band_edges_from_the_vacuum_eV": {"r²SCAN+rVV10": {"highest_filled": -7.93, "lowest_empty": -1.45}, "HSE06-D3(BJ)": {"highest_filled": -8.86, "lowest_empty": -1.38}}, "dipole_e_Å": 0.1}, {"state": "the first leaving gas", "is": "a molecule of C₃H₈O", "lengths_Å": {"O121–H117": 0.96}, "bonded_neighbours_Å": {"H117": "O121 0.96", "O121": "H117 0.96, C119 1.43"}, "bader_charges_e": {"H117": 0.61, "O121": -1.18}, "homo_lumo_gap_eV": {"r²SCAN+rVV10": 6.24, "HSE06-D3(BJ)": 6.86}}, {"state": "the second leaving gas", "is": "a molecule of SiF₄", "lengths_Å": {"Si81–F116": 1.56}, "bonded_neighbours_Å": {"Si81": "F114 1.56, F112 1.56, F111 1.56, F116 1.56", "F116": "Si81 1.56"}, "bader_charges_e": {"Si81": 3.3, "F116": -0.82}, "homo_lumo_gap_eV": {"r²SCAN+rVV10": 10.5, "HSE06-D3(BJ)": 11.51}}]}, "structures": {"about": "Positions in Å of the reacting groups and the atoms that hold them, with the vacuum along +z. The minima and saddles are r²SCAN+rVV10's. The slab is periodic in its plane, so two bonded atoms may be printed a cell apart.", "the path's start": "Si61 7.41 14.24 11.89; O78 3.53 13.14 12.50; Si81 5.95 13.98 14.49; O85 6.37 13.61 12.99; F111 5.59 15.52 14.59; F112 7.14 13.80 15.50; F114 4.69 13.23 15.02; F116 4.04 10.45 14.38; H117 5.01 10.77 14.56; C118 5.92 10.84 17.10; C119 6.84 10.43 15.97; C120 8.28 10.85 16.20; O121 6.33 11.08 14.75; H122 5.96 11.92 17.26; H123 4.89 10.55 16.90; H124 6.24 10.35 18.02; H125 6.78 9.35 15.80; H126 8.90 10.64 15.33; H127 8.34 11.92 16.43; H128 8.69 10.28 17.04; H129 6.82 10.73 13.98", "saddle 1": "Si61 7.40 14.19 11.90; O78 3.53 13.13 12.50; Si81 5.91 13.84 14.49; O85 6.39 13.52 12.99; F111 5.47 15.37 14.57; F112 7.08 13.73 15.53; F114 4.67 13.02 14.96; F116 6.49 11.04 14.88; H117 7.46 11.20 14.94; C118 8.87 11.68 17.41; C119 9.59 11.07 16.23; C120 11.05 11.47 16.15; O121 8.91 11.53 15.03; H122 8.94 12.77 17.37; H123 7.81 11.41 17.39; H124 9.30 11.33 18.34; H125 9.50 9.97 16.26; H126 11.54 11.03 15.28; H127 11.14 12.56 16.09; H128 11.59 11.12 17.04; H129 9.40 11.20 14.27", "saddle 2": "Si61 7.27 14.25 11.96; O78 3.65 12.96 12.45; Si81 5.11 13.70 14.28; O85 6.19 13.67 12.96; F111 4.69 15.25 14.01; F112 6.08 13.98 15.53; F114 3.65 13.42 14.98; F116 5.38 11.99 14.38; H117 6.79 11.85 14.48; C118 7.46 10.80 16.65; C119 8.46 11.58 15.85; C120 8.86 12.91 16.44; O121 7.83 11.78 14.50; H122 6.56 11.40 16.83; H123 7.18 9.87 16.14; H124 7.90 10.55 17.61; H125 9.34 10.97 15.60; H126 9.49 13.48 15.76; H127 7.99 13.50 16.71; H128 9.44 12.71 17.35; H129 8.23 12.47 13.92", "saddle 3": "Si61 7.20 14.25 11.95; O78 3.81 12.88 12.34; Si81 4.64 13.41 13.96; O85 6.19 13.60 13.01; F111 4.15 14.93 13.63; F112 5.41 13.76 15.36; F114 3.15 13.08 14.70; F116 5.03 11.75 14.10; H117 6.49 11.65 14.69; C118 7.81 11.09 16.76; C119 8.30 12.10 15.77; C120 8.26 13.53 16.24; O121 7.46 11.91 14.54; H122 6.78 11.32 17.05; H123 7.86 10.07 16.35; H124 8.43 11.13 17.66; H125 9.30 11.84 15.39; H126 8.53 14.22 15.43; H127 7.28 13.79 16.62; H128 9.01 13.65 17.03; H129 7.32 12.73 13.96", "saddle 4": "Si61 7.48 14.14 11.87; O78 3.57 12.84 12.50; Si81 4.39 13.27 14.67; O85 6.58 13.38 12.97; F111 4.44 14.69 14.02; F112 5.17 13.51 16.03; F114 2.87 13.05 15.13; F116 4.93 11.83 14.31; H117 7.08 11.41 15.20; C118 9.17 11.13 16.56; C119 8.88 12.18 15.51; C120 8.56 13.54 16.09; O121 7.81 11.73 14.65; H122 8.30 11.02 17.23; H123 9.38 10.17 16.10; H124 10.02 11.43 17.18; H125 9.74 12.27 14.83; H126 8.32 14.26 15.30; H127 7.70 13.48 16.77; H128 9.41 13.93 16.65; H129 7.09 12.74 13.55", "the path's end": "Si61 7.37 14.11 11.85; O78 3.44 13.34 12.57; Si81 4.16 12.77 15.74; O85 6.21 13.35 12.71; F111 4.88 13.99 15.11; F112 4.80 12.41 17.12; F114 2.66 13.18 15.98; F116 4.10 11.49 14.82; H117 6.82 11.06 14.39; C118 8.40 11.20 16.49; C119 8.12 12.20 15.39; C120 8.08 13.63 15.89; O121 6.80 11.94 14.81; H122 7.66 11.29 17.29; H123 8.38 10.18 16.10; H124 9.39 11.38 16.91; H125 8.86 12.10 14.59; H126 7.84 14.33 15.08; H127 7.34 13.74 16.68; H128 9.06 13.91 16.28; H129 6.47 12.90 13.57"}, "notes_on_the_results": {"doubts": ["At saddle 2 none of the step's own bonds is clearly forming or breaking: each is either well beyond a bond's length or little changed by the unstable mode, in which F111 moves most. So it's either a very loose saddle or that of another motion on the way, such as a group's turning. Values that rest on it are this path's, and a better path may lie lower."]}, "run_times": ["search for the lowest product with the learned potential PET-MAD and D3(BJ), 4 runs (113 to 129 atoms): 320 to 752 s each on 16 vCPUs (AMD EPYC, Intel Xeon).", "relaxations with the learned potential PET-MAD and D3(BJ) (115 atoms): 637 s on 8 vCPUs (AMD EPYC).", "search for the step's paths with the learned potential PET-MAD and D3(BJ), 2 runs (129 atoms): 11,217 to 17,534 s each on 16 vCPUs (AMD EPYC).", "starts for a second search with the learned potential PET-MAD and D3(BJ), 2 runs (129 atoms): 357 to 616 s each on 8 vCPUs (AMD EPYC, Intel Xeon).", "searches for saddles and their ends with a learned potential, and not DFT, 2 runs (129 atoms): 138 to 192 s each on one shared H100.", "single points on a second search's paths with the learned potential PET-MAD and D3(BJ), 2 runs (129 atoms): 216 to 533 s each on 4 vCPUs (AMD EPYC, Intel Xeon).", "first guesses at the step's saddles with the learned potential PET-MAD and D3(BJ) (117 atoms): 450 s on 16 vCPUs (AMD EPYC).", "relaxations with a learned potential, and not DFT (112 atoms): 23 s on one shared H100.", "checks of the proposed structures with the learned potential PET-MAD and D3(BJ) (117 atoms): 38 s on 8 vCPUs (AMD EPYC).", "search for adsorbed complexes with the learned potential PET-MAD and D3(BJ), 2 runs (129 atoms): 1,171 to 1,225 s each on 16 vCPUs (AMD EPYC).", "single points of a molecule or a capped cluster in HSE06-D3(BJ), ωB97M-V, r²SCAN+rVV10, in a triple-zeta basis, in PySCF, 3 runs (2 to 12 atoms): 10 to 49 s each on 8 vCPUs (AMD EPYC, Intel Xeon)."]}